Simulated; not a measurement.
{"formula": "Hf2NbTe", "space_group": "P4/mmm", "property": "electric field gradients and quadrupole couplings", "method": {"name": "r²SCAN", "program": "dft", "known_error": "In our tests on 74 crystals, 83 quadrupole couplings of various elements lay typically 10% from the measured ones, and within 25% four times in five, though small ones can be far off."}, "notes": ["The gradients are for atoms at rest. Vzz is the tensor's principal value of largest size. A coupling is the size of eQVzz/h, for the isotope's tabulated quadrupole moment Q (Stone, IAEA, INDC(NDS)-0833, 2021).", "Spin–orbit coupling is left out, which can move the gradients at and beside Hf and Te. In our tests it moved some heavy elements' by next to nothing, and Bi's in Bi₂Se₃ by over half."], "caution": "Some of these results are doubtful; see the notes after them.", "structure": {"cell": {"a": 3.658, "c": 6.223}, "sites": [["Hf", "2g", 0, 0, 0.2402], ["Nb", "1c", 0.5, 0.5, 0], ["Te", "1d", 0.5, 0.5, 0.5]], "relaxed_in": "r²SCAN", "starting_structure": "a calculated one from the Alexandria database"}, "values": {"sites": {"Hf": {"Vzz_1e21_V_per_m2": -12.0, "asymmetry": 0.0, "isotope": "177Hf", "quadrupole_coupling_size_MHz": 976, "highest_NQR_line_MHz": 209}, "Nb": {"Vzz_1e21_V_per_m2": 17.0, "asymmetry": 0.0, "Vzz_axis": "along c (towards a neighbouring Te)", "isotope": "93Nb", "quadrupole_coupling_size_MHz": 132, "highest_NQR_line_MHz": 21.9}, "Te": {"Vzz_1e21_V_per_m2": 18.4, "asymmetry": 0.0}}}, "ground_state": {"method": "r²SCAN", "program": "dft", "energy_above_hull_meV_per_atom": 94, "magnetic_order": "none"}, "notes_on_the_results": {"notes": ["By Löwdin's projections, Nb's d orbitals hold 4.52 electrons, and dxy + dx²−y² − (dxz + dyz)/2 − dz² is +0.21, with z along the axis of Vzz. These counts move charge from anions to cations, so they compare only between sites with like neighbours, and to about 0.03 electron. A positive imbalance makes Vzz more positive, but uneven p orbitals, which aren't counted, often outweigh it.", "At Hf and Te, a coarser mesh of k-points may change the gradient by up to a quarter, or by 0.04 × 10²¹ V/m² where it is small."]}, "run_times": {"this_property": ["r²SCAN single point with electric field gradients (4 atoms, 12,168 k-points): 14 s on 16 vCPUs (AMD EPYC).", "r²SCAN single point with electric field gradients (4 atoms, 4,608 k-points): 30 s on 4 vCPUs (Intel Xeon).", "r²SCAN single point (4 atoms, 2,592 k-points): 21 s on 4 vCPUs (Intel Xeon).", "Together these used 7.1 vCPU-minutes."]}}